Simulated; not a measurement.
{"material": "amorphous Sb₃₃As₂₉S₃₈", "family": "infrared chalcogenide glasses", "design": {"base": "S", "second": "Sb", "second_percent": 33, "third": "As", "third_percent": 29, "fourth": null, "fourth_percent": 0}, "nominal_atomic_percent": {"As": 29.0, "S": 38.0, "Sb": 33.0}, "method": "One cell of this glass, which learned potentials quenched from the melt and DFT then relaxed. One cell's values scatter about the glass's. The melts were cooled under a load, which was chosen to bring six trial glasses near their measured densities. So fast a quench leaves more disorder than a real glass has, and the composition may really crystallise or unmix. VASP then calculated the cells in r²SCAN+rVV10 at one k-point, without spin. A cell counts as relaxed if no force is over 0.15 eV/Å. A learned potential proposes how the ions follow a strain or a field, and directions in which it slides are pinned. That can leave one cell's modulus a fifth too high. The moduli are Voigt's averages, an upper bound. Neighbours are counted within 0.4 Å of the sum of their covalent radii but not across four-membered rings, and their means are over the atoms. The mean bond length averages each kind of bond's median. The formation energy is from the elements' crystals and molecules, whose runs had their own cutoff and k-meshes, with no correction. The electrons' responses are plain r²SCAN's. The spectrum is of independent electrons on a finer mesh, with the empty bands raised by HSE06's shift. Tauc's line is fitted where α is 100,000 to 400,000 per cm. The index is at 1550 nm, from that spectrum alone. The index leaves out the defects' absorption, below the Tauc gap or under 0.25 eV in r²SCAN. A nearly gapless cell's index can be a fifth from the others'.", "check_against_measurements": {"summary": "Against measurements on chalcogenide films and glasses, this method's mean error, and its root-mean-square error in a change, were: density 3% low and 4% (32 cases, and 1 with no value); Young's modulus 14% low and 20% (32 cases); index 7% high and 11% (18 cases); dielectric constant κ 4% high and 24% (8 cases, and 2 with no value); Tauc gap 22% low and 29% (27 cases). Over amorphous materials of all sorts, they were 1% high and 2% for 50 bond lengths, and 1% high and 13% for 53 coordination numbers. Between like materials the Tauc gap did no better than predicting no change. There were too few cases to judge dielectric constant κ. No formation energy or thermal conductivity was compared.", "properties": {"density": {"bar": "met", "least_change_taken_as_resolved": "10%"}, "Young's modulus": {"bar": "missed, with an error in a change of 20%, against a bar of 13% and 44% for predicting no change", "least_change_taken_as_resolved": "22%"}, "refractive index": {"bar": "missed, with an error in a change of 11%, against a bar of 3.5% and 22% for predicting no change", "least_change_taken_as_resolved": "13%"}, "mean bond length": {"bar": "missed, with an error in a change of 2.7% among films, against a bar of 2% and 22% for predicting no change", "least_change_taken_as_resolved": "4%"}, "mean coordination number": {"bar": "missed, with an error in a change of 13% (15% among films), against a bar of 10% and 69% for predicting no change", "least_change_taken_as_resolved": "17%"}}, "failed": {"Tauc gap, between like materials": "an error in a change of 29%, against a bar of 9% and 24% for predicting no change"}}, "atoms_in_the_cell": {"As": 29, "S": 38, "Sb": 33}, "density_g_per_cm3": 4.421, "youngs_modulus_gpa": 21.42, "mean_coordination": 2.66, "mean_bond_length_angstrom": 2.527, "formation_energy_ev_per_atom": -0.062, "bulk_modulus_gpa": 15.813, "shear_modulus_gpa": 8.405, "failures": [], "structure_from_the_learned_potential": {"cubic_cell_side_angstrom": 13.983, "positions_angstrom": {"As": [[7.508, 5.842, 12.078], [13.594, 13.792, 9.346], [1.055, 11.928, 3.35], [13.277, 4.302, 0.453], [2.901, 6.465, 6.479], [3.765, 11.934, 6.259], [4.761, 11.144, 9.481], [11.069, 5.368, 11.677], [5.748, 6.212, 9.103], [5.774, 4.475, 10.89], [0.344, 4.677, 11.914], [5.064, 3.206, 6.445], [12.368, 3.335, 11.26], [4.014, 9.848, 7.488], [7.136, 12.282, 7.282], [11.703, 1.857, 5.699], [6.013, 7.177, 1.049], [3.734, 5.336, 11.977], [6.521, 5.128, 7.013], [2.33, 3.231, 12.094], [9.08, 3.942, 11.943], [1.363, 12.025, 9.068], [3.482, 13.254, 9.221], [12.093, 2.317, 13.499], [13.272, 13.197, 11.799], [2.995, 5.39, 8.69], [1.329, 11.9, 6.583], [5.249, 6.784, 5.745], [3.832, 3.082, 8.524]], "S": [[6.669, 0.624, 3.923], [12.581, 10.508, 9.476], [7.975, 0.116, 10.372], [12.274, 10.221, 5.864], [2.313, 3.083, 0.369], [8.105, 10.603, 1.319], [8.866, 3.798, 9.685], [13.28, 0.942, 2.504], [8.469, 1.818, 7.161], [3.367, 8.779, 3.821], [1.022, 7.728, 9.96], [10.083, 4.039, 4.351], [13.359, 0.324, 6.012], [11.892, 3.015, 7.627], [11.579, 5.68, 13.882], [4.693, 13.357, 1.165], [6.854, 4.26, 3.251], [11.086, 13.602, 11.542], [9.44, 7.797, 5.796], [11.91, 12.057, 0.877], [7.478, 1.514, 0.298], [0.873, 1.674, 9.388], [9.381, 6.874, 2.269], [0.011, 9.593, 12.86], [10.673, 13.054, 7.727], [2.919, 0.687, 3.703], [0.358, 10.057, 2.327], [4.611, 8.474, 12.216], [1.104, 3.416, 5.995], [6.56, 9.862, 4.373], [13.919, 1.071, 12.987], [7.595, 9.232, 10.056], [11.809, 7.393, 8.325], [5.019, 1.162, 11.959], [10.368, 10.096, 12.447], [12.702, 5.907, 5.472], [2.492, 6.626, 1.006], [3.422, 11.752, 12.826]], "Sb": [[8.968, 3.684, 2.203], [6.457, 9.03, 6.762], [12.574, 3.879, 4.05], [4.895, 1.477, 2.389], [6.564, 10.005, 12.137], [8.132, 8.397, 13.938], [8.801, 10.712, 3.656], [10.262, 1.792, 9.075], [3.744, 11.267, 3.699], [2.908, 10.045, 11.117], [3.826, 8.668, 1.038], [8.964, 12.062, 9.274], [1.481, 0.076, 1.692], [0.495, 9.318, 6.604], [7.146, 6.752, 3.436], [2.086, 1.506, 7.234], [0.93, 8.233, 3.927], [8.286, 6.865, 9.712], [10.647, 8.388, 3.748], [12.871, 8.502, 10.92], [9.95, 12.342, 13.392], [6.297, 13.553, 13.304], [3.093, 4.342, 4.906], [4.21, 4.855, 0.59], [9.071, 13.643, 5.914], [10.626, 5.806, 6.775], [2.888, 13.913, 11.734], [6.51, 0.681, 8.451], [0.382, 5.462, 9.208], [12.532, 13.122, 4.038], [12.018, 9.651, 0.328], [8.606, 0.778, 2.387], [10.91, 9.618, 7.836]]}}, "structure_relaxed_by_dft": {"cubic_cell_side_angstrom": 14.066, "positions_angstrom": {"As": [[7.454, 5.906, 12.174], [13.674, 13.755, 9.379], [0.995, 11.833, 3.458], [13.315, 4.187, 0.445], [2.911, 6.495, 6.506], [3.727, 12.002, 6.277], [4.849, 11.219, 9.513], [11.063, 5.367, 11.807], [5.786, 6.278, 9.166], [5.726, 4.535, 10.936], [0.253, 4.829, 11.996], [5.057, 3.219, 6.509], [12.34, 3.312, 11.427], [4.077, 9.919, 7.506], [7.125, 12.664, 7.47], [11.705, 1.706, 5.544], [6.031, 7.164, 1.094], [3.676, 5.412, 12.029], [6.525, 5.144, 7.069], [2.206, 3.344, 12.127], [9.034, 4.005, 12.131], [1.385, 12.002, 9.093], [3.496, 13.293, 9.2], [12.126, 2.196, 13.636], [13.418, 13.236, 11.879], [3.025, 5.425, 8.746], [1.283, 11.923, 6.588], [5.269, 6.802, 5.791], [3.766, 3.101, 8.549]], "S": [[6.733, 0.687, 3.907], [12.677, 10.482, 9.482], [8.271, 0.225, 10.573], [12.341, 10.259, 5.871], [2.273, 3.105, 0.334], [8.105, 10.606, 1.308], [8.805, 3.794, 9.867], [13.737, 1.123, 2.495], [8.644, 1.994, 7.288], [3.399, 8.839, 3.822], [1.051, 7.708, 10.099], [10.036, 3.872, 4.362], [13.398, 0.314, 6.132], [12.038, 3.656, 7.871], [11.597, 5.595, 14.043], [4.926, 13.286, 1.146], [6.859, 4.314, 3.276], [11.233, 13.658, 11.634], [9.489, 7.954, 5.846], [12.025, 12.066, 0.882], [7.436, 1.585, 0.259], [0.854, 1.572, 9.43], [9.44, 6.88, 2.347], [0.029, 9.655, 12.875], [10.718, 13.074, 7.785], [3.082, 0.444, 3.711], [0.479, 10.014, 2.21], [4.663, 8.523, 12.258], [1.095, 3.398, 5.944], [6.58, 9.977, 4.422], [14.029, 1.072, 13.041], [7.579, 9.254, 10.137], [12.016, 7.382, 8.281], [4.955, 1.203, 12.054], [10.45, 10.114, 12.526], [12.63, 5.916, 5.361], [2.454, 6.667, 0.997], [3.503, 11.825, 12.848]], "Sb": [[8.975, 3.799, 2.166], [6.514, 9.053, 6.744], [12.501, 3.837, 4.001], [4.958, 1.365, 2.308], [6.632, 10.009, 12.251], [8.164, 8.36, 14.065], [8.823, 10.787, 3.611], [10.662, 2.231, 9.248], [3.672, 11.389, 3.668], [2.984, 10.105, 11.146], [3.849, 8.671, 1.091], [9.01, 12.218, 9.361], [1.603, 13.863, 1.755], [0.47, 9.341, 6.587], [7.192, 6.807, 3.481], [2.027, 1.499, 7.236], [0.967, 8.246, 3.895], [8.362, 6.903, 9.865], [10.682, 8.47, 3.809], [12.954, 8.499, 10.96], [10.105, 12.369, 13.457], [6.372, 13.671, 13.266], [3.121, 4.369, 4.937], [4.119, 4.821, 0.575], [9.145, 13.927, 6.091], [10.707, 5.717, 6.903], [2.896, 13.947, 11.717], [6.816, 0.977, 8.734], [0.384, 5.463, 9.239], [12.443, 13.715, 3.965], [12.148, 9.65, 0.294], [8.618, 0.864, 2.314], [10.965, 9.57, 7.833]]}}, "run_times": ["melt and quench on a learned NEP in LAMMPS, and an anneal on PET-MAD-S 1.6, 6 runs (100 atoms): 1,299 to 1,650 s each on 4 vCPUs (AMD EPYC).", "r²SCAN+rVV10 relaxation in VASP, 6 runs (100 atoms): 637 to 1,317 s each on 16 vCPUs (AMD EPYC, Intel Xeon).", "r²SCAN response to a field in VASP, 4 runs (100 atoms): 1,075 to 4,819 s each on 16 vCPUs (AMD EPYC, Intel Xeon).", "r²SCAN+rVV10 force constants in VASP, 4 runs (100 atoms): 522 to 773 s each on 16 vCPUs (AMD EPYC).", "r²SCAN+rVV10 elastic constants in VASP, 6 runs (100 atoms): 693 to 1,270 s each on 16 vCPUs (AMD EPYC, Intel Xeon).", "HSE06 levels in VASP, 4 runs (100 atoms): 178 to 269 s each on 16 vCPUs (AMD EPYC, Intel Xeon).", "r²SCAN optical spectrum in VASP, 4 runs (100 atoms): 422 to 880 s each on 16 vCPUs (AMD EPYC, Intel Xeon)."]}